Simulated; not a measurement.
{"material": "amorphous Si₀.₈Al₀.₂O₁.₉ on Si", "family": "amorphous insulators on silicon, germanium and other cubic channels", "design": {"channel": "Si", "host": "Si", "guest": "Al", "share": 0.2, "nitrogen": 0}, "what": "one periodic stack of amorphous Si₀.₈Al₀.₂O₁.₉ and Si(001), with two interfaces", "formula": "Al8O92Si120", "method": "A stack is periodic, with two abrupt interfaces on Si(001), and has no native oxide, interlayer, hydrogen or fixed charge. The insulator has just enough extra anions to take the electrons of the faces' cut bonds. The insulator was melted and quenched between the faces by the learned potential PET-MAD, with every mass set to 25 u, under restraints that keep the channel whole, its back bonds free of anions, the anions apart and the film unpolarised. Then r²SCAN relaxed it for up to about eight steps at one k-point, with the channel's inner planes held, and lined up the two sides by the potentials at their atoms. The insulator's edges are medians over 6 cells of the glass alone, which PET-MAD quenched and r²SCAN relaxed. They are from PBE0 with 1/ε∞ of exact exchange, in one snapshot of PET-MAD's zero-point and 300 K vibrations. The channel's edges are HSE06's at r²SCAN's lattice, with the valence edge raised as spin–orbit coupling raises r²SCAN's. The code is our DFT code, but for the channel's lattice and spin–orbit shift and the glass's ε∞, which are VASP's.", "check_against_measurements": {"summary": "This method failed its check, against internal photoemission from one group on 12 channels and photoemission from seven groups on silicon. Between channels, a change in the insulator's conduction edge over the channel's valence edge was 0.68 eV off (root mean square), where 0.5 was allowed and predicting no change gives 0.70. A change of insulator was 0.69 eV off for electrons, against 0.64, and 0.87 for holes, against 0.92. Without silica, both were about twice as far off as predicting no change. Against internal photoemission, the conduction edges of insulators other than silica lay 0.5 eV too low on silicon, on average, and 0.5 eV too high on germanium. Barriers for holes were 0.7 eV too high on average, and Al₂O₃'s and HfO₂'s on silicon 0.9 to 2.3 eV too high. Nine of the alloy channels weren't compared, SiGe among them. The channel's gap, which the barrier for electrons subtracts, is unchecked, as are the density, the permittivity and the bonds.", "properties": {}}, "caveats": ["The potential feels no long-range field, and it sets where the ions near the interface end up, and so the interface's dipole. Melting eight pairs again in r²SCAN moved their mean barriers by up to 0.7 eV, and the standard errors leave that out.", "A stack has a gap if r²SCAN gives it over 0.3 eV at its one k-point. The others are averaged in, and the mean is unsound if they are the majority.", "By our own rule, a cell is partly crystallised if its cations' strongest Bragg peak is over half a perfect crystal's. Glassy ones have 0.15 to 0.4 of it, and some lie between.", "The hybrid's gaps of these glasses can miss those of real films by about 2 eV either way. Silica's is 9.9 eV against a measured 8.9 (Afanas'ev and Stesmans, 2000)."], "against_photoemission": "This very pair wasn't compared. In the check's SiO₂ on Si, the insulator's conduction edge over the channel's valence edge is 0.11 eV below the median of 3 series of measurements (whose values span 0.2 eV), and the barrier for holes is 1.13 eV above the median of 5 series of measurements (whose values span 0.5 eV). This design may miss by another amount.", "this_stack": {"electron_barrier_ev": 2.071, "hole_barrier_ev": 5.789, "r2scan_gap_at_one_k_point_ev": 0.834}, "mean_of_all_stacks": {"electron_barrier_ev": 2.781, "hole_barrier_ev": 5.078, "percent_with_a_gap": 80.0}, "partly_crystallised": false, "strongest_bragg_peak_of_the_cations": 0.355, "mean_atom_of_the_channel_faces": {"bonds_to_insulator_anions": 2.0, "bonds_to_insulator_cations": 0.0, "bonds_along_the_face": 0.0, "share_with_under_four_bonds": 0.062}, "largest_force_left_ev_angstrom": 0.11, "quench_ps": 13.8, "structure_from_learned_potential": {"lattice_angstrom": [[10.88, 0.0, 0.0], [0.0, 10.88, 0.0], [0.0, 0.0, 30.707]], "sites_fractional": [["Si", 0.9909, 0.0431, 0.4435], ["Si", 0.2193, 0.2263, 0.4443], ["Si", 0.985, 0.4714, 0.4422], ["Si", 0.2807, 0.7871, 0.4467], ["Si", 0.5059, 0.9742, 0.4416], ["Si", 0.7685, 0.2783, 0.4357], ["Si", 0.5213, 0.5236, 0.4443], ["Si", 0.7314, 0.7261, 0.4436], ["Si", 0.1282, 0.3716, 0.3977], ["Si", 0.3783, 0.1223, 0.4039], ["Si", 0.1196, 0.8863, 0.4055], ["Si", 0.3745, 0.6328, 0.4019], ["Si", 0.6204, 0.3848, 0.3971], ["Si", 0.8728, 0.1377, 0.3912], ["Si", 0.6301, 0.8635, 0.3952], ["Si", 0.8803, 0.6239, 0.401], ["Si", 0.005, 0.256, 0.3509], ["Si", 0.2493, 0.0014, 0.357], ["Si", 0.0036, 0.7546, 0.3576], ["Si", 0.2531, 0.5037, 0.3562], ["Si", 0.4967, 0.2497, 0.3562], ["Si", 0.7498, 0.9987, 0.3533], ["Si", 0.4978, 0.7462, 0.3531], ["Si", 0.7535, 0.5037, 0.3542], ["Si", 0.125, 0.125, 0.31], ["Si", 0.375, 0.375, 0.31], ["Si", 0.125, 0.625, 0.31], ["Si", 0.375, 0.875, 0.31], ["Si", 0.625, 0.125, 0.31], ["Si", 0.875, 0.375, 0.31], ["Si", 0.625, 0.625, 0.31], ["Si", 0.875, 0.875, 0.31], ["Si", 0.0, 0.0, 0.2657], ["Si", 0.25, 0.25, 0.2657], ["Si", 0.0, 0.5, 0.2657], ["Si", 0.25, 0.75, 0.2657], ["Si", 0.5, 0.0, 0.2657], ["Si", 0.75, 0.25, 0.2657], ["Si", 0.5, 0.5, 0.2657], ["Si", 0.75, 0.75, 0.2657], ["Si", 0.125, 0.375, 0.2214], ["Si", 0.375, 0.125, 0.2214], ["Si", 0.125, 0.875, 0.2214], ["Si", 0.375, 0.625, 0.2214], ["Si", 0.625, 0.375, 0.2214], ["Si", 0.875, 0.125, 0.2214], ["Si", 0.625, 0.875, 0.2214], ["Si", 0.875, 0.625, 0.2214], ["Si", 0.0, 0.25, 0.1772], ["Si", 0.25, 0.0, 0.1772], ["Si", 0.0, 0.75, 0.1772], ["Si", 0.25, 0.5, 0.1772], ["Si", 0.5, 0.25, 0.1772], ["Si", 0.75, 0.0, 0.1772], ["Si", 0.5, 0.75, 0.1772], ["Si", 0.75, 0.5, 0.1772], ["Si", 0.125, 0.125, 0.1329], ["Si", 0.375, 0.375, 0.1329], ["Si", 0.125, 0.625, 0.1329], ["Si", 0.375, 0.875, 0.1329], ["Si", 0.625, 0.125, 0.1329], ["Si", 0.875, 0.375, 0.1329], ["Si", 0.625, 0.625, 0.1329], ["Si", 0.875, 0.875, 0.1329], ["Si", 0.0063, 0.9944, 0.0896], ["Si", 0.2502, 0.2543, 0.0907], ["Si", 0.9996, 0.5009, 0.0888], ["Si", 0.2525, 0.7532, 0.0852], ["Si", 0.5085, 0.9879, 0.0887], ["Si", 0.7455, 0.2501, 0.0895], ["Si", 0.4953, 0.5029, 0.0862], ["Si", 0.7508, 0.7457, 0.0861], ["Si", 0.1361, 0.3881, 0.0462], ["Si", 0.3595, 0.1005, 0.0528], ["Si", 0.1196, 0.8703, 0.0396], ["Si", 0.3774, 0.6327, 0.0378], ["Si", 0.6182, 0.3663, 0.0429], ["Si", 0.877, 0.1236, 0.051], ["Si", 0.6275, 0.8702, 0.0389], ["Si", 0.8761, 0.6153, 0.041], ["Si", 0.0151, 0.2419, 0.0122], ["Si", 0.2137, 0.0325, 0.0003], ["Si", 0.9894, 0.7481, 0.9937], ["Si", 0.2206, 0.5415, 0.9959], ["Si", 0.4505, 0.2528, 0.0167], ["Si", 0.7875, 0.9795, 0.0047], ["Si", 0.5351, 0.7174, 0.9904], ["Si", 0.7332, 0.4983, 0.9973], ["O", 0.9903, 0.8584, 0.7965], ["O", 0.7029, 0.0831, 0.8788], ["Al", 0.6448, 0.0243, 0.5902], ["O", 0.7619, 0.9064, 0.8204], ["Si", 0.9923, 0.5343, 0.5388], ["Si", 0.6541, 0.1184, 0.9276], ["O", 0.7149, 0.8637, 0.907], ["O", 0.947, 0.3237, 0.9745], ["O", 0.0038, 0.3191, 0.7826], ["O", 0.2726, 0.8784, 0.5655], ["Si", 0.8603, 0.4178, 0.6149], ["Si", 0.7799, 0.9563, 0.8759], ["O", 0.6254, 0.354, 0.6707], ["Si", 0.3806, 0.0976, 0.9207], ["Si", 0.9266, 0.6391, 0.9026], ["O", 0.7579, 0.2738, 0.7846], ["Si", 0.0335, 0.744, 0.7623], ["O", 0.9599, 0.7356, 0.9411], ["O", 0.682, 0.3964, 0.8577], ["Si", 0.2947, 0.6677, 0.7439], ["O", 0.9934, 0.5091, 0.9154], ["O", 0.8818, 0.6291, 0.5344], ["Si", 0.3745, 0.3679, 0.5165], ["O", 0.8883, 0.8754, 0.9959], ["Si", 0.4075, 0.4087, 0.7627], ["O", 0.1057, 0.1338, 0.46], ["O", 0.7068, 0.1424, 0.6872], ["O", 0.5911, 0.1681, 0.6132], ["O", 0.3463, 0.0836, 0.6075], ["Si", 0.7789, 0.6145, 0.7518], ["Si", 0.8755, 0.7774, 0.5293], ["O", 0.5157, 0.082, 0.9422], ["O", 0.7493, 0.9642, 0.6359], ["O", 0.5307, 0.3788, 0.7901], ["O", 0.9167, 0.1802, 0.7203], ["O", 0.1693, 0.9051, 0.8746], ["O", 0.5305, 0.5571, 0.6594], ["Si", 0.045, 0.1477, 0.6943], ["Al", 0.6488, 0.7214, 0.8983], ["O", 0.3266, 0.88, 0.8126], ["O", 0.1664, 0.6862, 0.7717], ["O", 0.2126, 0.0912, 0.8185], ["Al", 0.8096, 0.0264, 0.6888], ["O", 0.4412, 0.2639, 0.544], ["Si", 0.6409, 0.8103, 0.8046], ["O", 0.7484, 0.58, 0.7021], ["O", 0.5179, 0.9362, 0.5802], ["O", 0.9994, 0.0129, 0.6728], ["O", 0.3758, 0.0351, 0.7479], ["O", 0.6134, 0.0077, 0.4773], ["O", 0.267, 0.4854, 0.9473], ["O", 0.6347, 0.609, 0.9987], ["O", 0.3764, 0.8531, 0.6424], ["O", 0.6794, 0.7346, 0.6413], ["O", 0.4144, 0.3487, 0.6284], ["Si", 0.7844, 0.8219, 0.6227], ["Si", 0.2304, 0.5322, 0.5858], ["Al", 0.1652, 0.7892, 0.5388], ["O", 0.3411, 0.3034, 0.9859], ["O", 0.8719, 0.3771, 0.4512], ["O", 0.781, 0.6289, 0.8937], ["Si", 0.676, 0.5924, 0.6562], ["O", 0.9944, 0.6965, 0.8602], ["Al", 0.2745, 0.1365, 0.7702], ["O", 0.749, 0.0631, 0.9624], ["O", 0.1129, 0.6076, 0.5618], ["O", 0.5923, 0.7341, 0.8443], ["O", 0.9119, 0.7989, 0.6485], ["O", 0.6262, 0.6255, 0.4594], ["O", 0.0119, 0.8327, 0.5319], ["Si", 0.4109, 0.9064, 0.7707], ["O", 0.3493, 0.2426, 0.9094], ["O", 0.0771, 0.2402, 0.6557], ["Si", 0.2671, 0.9772, 0.8464], ["O", 0.8802, 0.3114, 0.8951], ["O", 0.225, 0.7326, 0.4908], ["O", 0.054, 0.8229, 0.7185], ["O", 0.7512, 0.5185, 0.6183], ["O", 0.2872, 0.0306, 0.9541], ["Al", 0.0287, 0.8498, 0.8624], ["O", 0.9251, 0.6454, 0.7574], ["Si", 0.0915, 0.3913, 0.6603], ["O", 0.1754, 0.4377, 0.6208], ["Si", 0.8941, 0.2242, 0.7733], ["O", 0.2673, 0.6588, 0.6917], ["O", 0.7933, 0.8212, 0.5709], ["O", 0.2714, 0.3033, 0.4856], ["Si", 0.9908, 0.3652, 0.9259], ["O", 0.5544, 0.9132, 0.7835], ["O", 0.3817, 0.026, 0.8754], ["Al", 0.4324, 0.2148, 0.5975], ["O", 0.3038, 0.4661, 0.5479], ["O", 0.3951, 0.8824, 0.4588], ["O", 0.9398, 0.4255, 0.5698], ["O", 0.9245, 0.9628, 0.8758], ["O", 0.1158, 0.643, 0.9898], ["O", 0.0405, 0.4941, 0.4914], ["Si", 0.28, 0.7428, 0.6479], ["O", 0.4665, 0.4498, 0.4862], ["Si", 0.739, 0.0728, 0.4968], ["Si", 0.6764, 0.3874, 0.8052], ["O", 0.1513, 0.1666, 0.7315], ["O", 0.8765, 0.0262, 0.4789], ["O", 0.7493, 0.4577, 0.9465], ["O", 0.8051, 0.2799, 0.6214], ["O", 0.7232, 0.2142, 0.4806], ["O", 0.1458, 0.8133, 0.6407], ["O", 0.9553, 0.4474, 0.6543], ["O", 0.2927, 0.3087, 0.7753], ["O", 0.1295, 0.3079, 0.9224], ["Si", 0.4897, 0.4133, 0.666], ["O", 0.7396, 0.0619, 0.5481], ["O", 0.5306, 0.7236, 0.938], ["O", 0.8264, 0.9407, 0.7361], ["O", 0.6494, 0.2651, 0.927], ["O", 0.9094, 0.0918, 0.7974], ["O", 0.701, 0.7341, 0.7652], ["Si", 0.684, 0.2356, 0.6486], ["O", 0.4226, 0.3872, 0.7116], ["O", 0.3537, 0.5466, 0.7674], ["O", 0.7393, 0.5065, 0.7839], ["O", 0.39, 0.7811, 0.7433], ["O", 0.1408, 0.4221, 0.7083], ["O", 0.1094, 0.138, 0.9921], ["Al", 0.1385, 0.3327, 0.7537], ["Si", 0.8731, 0.9537, 0.7852], ["Si", 0.269, 0.3374, 0.9392], ["O", 0.7943, 0.7958, 0.4854], ["Si", 0.033, 0.8587, 0.6691], ["O", 0.3012, 0.6436, 0.6089], ["Si", 0.3763, 0.9403, 0.5971], ["Si", 0.7417, 0.3637, 0.9052]]}, "structure_after_r2scan": {"lattice_angstrom": [[10.88, 0.0, 0.0], [0.0, 10.88, 0.0], [0.0, 0.0, 30.707]], "sites_fractional": [["Si", 0.9914, 0.0402, 0.4421], ["Si", 0.2172, 0.2226, 0.4434], ["Si", 0.9838, 0.4655, 0.4405], ["Si", 0.2786, 0.7847, 0.4455], ["Si", 0.5018, 0.9703, 0.4404], ["Si", 0.7678, 0.2749, 0.4367], ["Si", 0.5184, 0.5215, 0.4435], ["Si", 0.7266, 0.7223, 0.4425], ["Si", 0.1275, 0.3678, 0.3966], ["Si", 0.3772, 0.1205, 0.4038], ["Si", 0.1188, 0.8846, 0.405], ["Si", 0.3726, 0.6309, 0.4015], ["Si", 0.6196, 0.3812, 0.3979], ["Si", 0.8708, 0.1361, 0.3913], ["Si", 0.628, 0.8615, 0.3946], ["Si", 0.8797, 0.6223, 0.4015], ["Si", 0.0026, 0.2537, 0.3504], ["Si", 0.2485, 0.0007, 0.3566], ["Si", 0.0025, 0.7531, 0.3572], ["Si", 0.252, 0.502, 0.3555], ["Si", 0.4959, 0.2483, 0.356], ["Si", 0.7485, 0.9973, 0.353], ["Si", 0.4962, 0.7441, 0.3525], ["Si", 0.7521, 0.5017, 0.3545], ["Si", 0.125, 0.125, 0.31], ["Si", 0.375, 0.375, 0.31], ["Si", 0.125, 0.625, 0.31], ["Si", 0.375, 0.875, 0.31], ["Si", 0.625, 0.125, 0.31], ["Si", 0.875, 0.375, 0.31], ["Si", 0.625, 0.625, 0.31], ["Si", 0.875, 0.875, 0.31], ["Si", 0.0, 0.0, 0.2657], ["Si", 0.25, 0.25, 0.2657], ["Si", 0.0, 0.5, 0.2657], ["Si", 0.25, 0.75, 0.2657], ["Si", 0.5, 0.0, 0.2657], ["Si", 0.75, 0.25, 0.2657], ["Si", 0.5, 0.5, 0.2657], ["Si", 0.75, 0.75, 0.2657], ["Si", 0.125, 0.375, 0.2214], ["Si", 0.375, 0.125, 0.2214], ["Si", 0.125, 0.875, 0.2214], ["Si", 0.375, 0.625, 0.2214], ["Si", 0.625, 0.375, 0.2214], ["Si", 0.875, 0.125, 0.2214], ["Si", 0.625, 0.875, 0.2214], ["Si", 0.875, 0.625, 0.2214], ["Si", 0.0, 0.25, 0.1772], ["Si", 0.25, 0.0, 0.1772], ["Si", 0.0, 0.75, 0.1772], ["Si", 0.25, 0.5, 0.1772], ["Si", 0.5, 0.25, 0.1772], ["Si", 0.75, 0.0, 0.1772], ["Si", 0.5, 0.75, 0.1772], ["Si", 0.75, 0.5, 0.1772], ["Si", 0.125, 0.125, 0.1329], ["Si", 0.375, 0.375, 0.1329], ["Si", 0.125, 0.625, 0.1329], ["Si", 0.375, 0.875, 0.1329], ["Si", 0.625, 0.125, 0.1329], ["Si", 0.875, 0.375, 0.1329], ["Si", 0.625, 0.625, 0.1329], ["Si", 0.875, 0.875, 0.1329], ["Si", 0.0047, 0.9963, 0.0899], ["Si", 0.2485, 0.2566, 0.0907], ["Si", 0.998, 0.5031, 0.0881], ["Si", 0.2513, 0.7538, 0.0858], ["Si", 0.5074, 0.9896, 0.0892], ["Si", 0.7455, 0.2495, 0.0898], ["Si", 0.4942, 0.5035, 0.0868], ["Si", 0.7502, 0.7466, 0.0857], ["Si", 0.134, 0.389, 0.0457], ["Si", 0.3626, 0.1051, 0.0526], ["Si", 0.1221, 0.8755, 0.0402], ["Si", 0.3758, 0.6328, 0.0388], ["Si", 0.6202, 0.3699, 0.0437], ["Si", 0.8748, 0.1229, 0.0506], ["Si", 0.6261, 0.8732, 0.0392], ["Si", 0.8765, 0.6196, 0.0393], ["Si", 0.0138, 0.2411, 0.0132], ["Si", 0.2166, 0.038, 0.0014], ["Si", 0.9941, 0.7561, 0.9945], ["Si", 0.2196, 0.5438, 0.9967], ["Si", 0.4506, 0.2608, 0.0178], ["Si", 0.7856, 0.9806, 0.0038], ["Si", 0.53, 0.7227, 0.9927], ["Si", 0.7293, 0.5034, 0.9979], ["O", 0.9782, 0.8513, 0.7913], ["O", 0.707, 0.0917, 0.8769], ["Al", 0.6342, 0.0112, 0.5864], ["O", 0.7574, 0.9055, 0.8202], ["Si", 0.992, 0.5276, 0.535], ["Si", 0.6509, 0.1171, 0.9259], ["O", 0.6983, 0.877, 0.9051], ["O", 0.9413, 0.319, 0.9753], ["O", 0.0072, 0.311, 0.7872], ["O", 0.2621, 0.8696, 0.5644], ["Si", 0.8565, 0.4142, 0.6118], ["Si", 0.777, 0.9606, 0.8744], ["O", 0.6228, 0.3395, 0.6666], ["Si", 0.3747, 0.0987, 0.9191], ["Si", 0.9217, 0.6409, 0.905], ["O", 0.7577, 0.2733, 0.7876], ["Si", 0.0257, 0.7389, 0.7605], ["O", 0.9843, 0.7523, 0.9374], ["O", 0.6781, 0.4014, 0.8589], ["Si", 0.2843, 0.6548, 0.7435], ["O", 0.985, 0.5141, 0.9211], ["O", 0.88, 0.6186, 0.5274], ["Si", 0.3712, 0.365, 0.5152], ["O", 0.8848, 0.8764, 0.9916], ["Si", 0.4035, 0.3938, 0.7623], ["O", 0.104, 0.1311, 0.4602], ["O", 0.7248, 0.1366, 0.6805], ["O", 0.5868, 0.1559, 0.61], ["O", 0.3402, 0.0757, 0.6042], ["Si", 0.7725, 0.6096, 0.7509], ["Si", 0.8694, 0.767, 0.5271], ["O", 0.5121, 0.0776, 0.9377], ["O", 0.7306, 0.9483, 0.6323], ["O", 0.527, 0.3743, 0.7912], ["O", 0.9163, 0.194, 0.7223], ["O", 0.1649, 0.8993, 0.8808], ["O", 0.5217, 0.5405, 0.658], ["Si", 0.0328, 0.1449, 0.6945], ["Al", 0.6395, 0.7305, 0.9019], ["O", 0.3162, 0.8655, 0.8162], ["O", 0.1565, 0.6753, 0.7708], ["O", 0.1947, 0.0724, 0.8164], ["Al", 0.7989, 0.0024, 0.6836], ["O", 0.4406, 0.2625, 0.5428], ["Si", 0.6395, 0.8035, 0.8062], ["O", 0.7333, 0.569, 0.7024], ["O", 0.5076, 0.9219, 0.5784], ["O", 0.9851, 0.0081, 0.6734], ["O", 0.3638, 0.0139, 0.7491], ["O", 0.609, 0.0057, 0.4762], ["O", 0.2668, 0.4884, 0.9481], ["O", 0.6316, 0.6139, 0.9966], ["O", 0.3614, 0.8502, 0.6417], ["O", 0.6657, 0.7231, 0.6418], ["O", 0.4043, 0.3316, 0.6291], ["Si", 0.7711, 0.8064, 0.6217], ["Si", 0.2239, 0.526, 0.5852], ["Al", 0.1574, 0.7807, 0.5366], ["O", 0.3403, 0.3048, 0.9863], ["O", 0.8705, 0.374, 0.4528], ["O", 0.7757, 0.6439, 0.9058], ["Si", 0.666, 0.5798, 0.6555], ["O", 0.9793, 0.7001, 0.8614], ["Al", 0.2629, 0.119, 0.7694], ["O", 0.7432, 0.066, 0.9623], ["O", 0.1083, 0.6024, 0.5601], ["O", 0.5982, 0.7233, 0.846], ["O", 0.8943, 0.7982, 0.6518], ["O", 0.6228, 0.6224, 0.4597], ["O", 0.0044, 0.8244, 0.5312], ["Si", 0.4008, 0.8891, 0.7742], ["O", 0.3437, 0.2453, 0.9096], ["O", 0.0688, 0.2316, 0.6544], ["Si", 0.2526, 0.9672, 0.8477], ["O", 0.877, 0.3173, 0.8954], ["O", 0.2205, 0.7273, 0.4892], ["O", 0.0549, 0.8151, 0.7163], ["O", 0.7472, 0.5145, 0.6172], ["O", 0.2856, 0.0327, 0.9542], ["Al", 0.0228, 0.84, 0.8866], ["O", 0.9192, 0.638, 0.7527], ["Si", 0.0839, 0.3824, 0.6595], ["O", 0.1683, 0.4336, 0.6208], ["Si", 0.8935, 0.2221, 0.7754], ["O", 0.2583, 0.6571, 0.6911], ["O", 0.79, 0.7959, 0.571], ["O", 0.268, 0.299, 0.4852], ["Si", 0.9855, 0.3671, 0.9278], ["O", 0.544, 0.9013, 0.7871], ["O", 0.3672, 0.0306, 0.8732], ["Al", 0.4274, 0.2059, 0.595], ["O", 0.2996, 0.4588, 0.5484], ["O", 0.3922, 0.8796, 0.4595], ["O", 0.9388, 0.4237, 0.5677], ["O", 0.9206, 0.9601, 0.8792], ["O", 0.117, 0.6474, 0.9897], ["O", 0.0471, 0.4856, 0.4891], ["Si", 0.2671, 0.738, 0.6466], ["O", 0.4617, 0.45, 0.4858], ["Si", 0.7387, 0.0642, 0.495], ["Si", 0.6731, 0.3862, 0.8065], ["O", 0.1446, 0.1563, 0.7303], ["O", 0.8775, 0.0196, 0.4779], ["O", 0.7432, 0.4541, 0.948], ["O", 0.7994, 0.2769, 0.6137], ["O", 0.7253, 0.2083, 0.4818], ["O", 0.1305, 0.8043, 0.6379], ["O", 0.9476, 0.4387, 0.6527], ["O", 0.2901, 0.2919, 0.7743], ["O", 0.1254, 0.3149, 0.9233], ["Si", 0.4854, 0.396, 0.665], ["O", 0.7369, 0.0423, 0.5462], ["O", 0.5194, 0.7358, 0.9404], ["O", 0.8122, 0.9394, 0.7347], ["O", 0.6431, 0.2641, 0.9265], ["O", 0.9029, 0.0852, 0.7965], ["O", 0.6989, 0.7313, 0.7656], ["Si", 0.6856, 0.226, 0.6426], ["O", 0.4276, 0.3685, 0.7121], ["O", 0.34, 0.5285, 0.7647], ["O", 0.735, 0.5051, 0.7848], ["O", 0.3857, 0.762, 0.7473], ["O", 0.1317, 0.4103, 0.708], ["O", 0.1092, 0.1395, 0.9921], ["Al", 0.1343, 0.3222, 0.7541], ["Si", 0.8672, 0.9475, 0.783], ["Si", 0.2661, 0.3401, 0.9403], ["O", 0.7832, 0.7945, 0.4854], ["Si", 0.0232, 0.8535, 0.6683], ["O", 0.2934, 0.6376, 0.6087], ["Si", 0.3663, 0.9316, 0.595], ["Si", 0.7364, 0.3631, 0.9061]]}, "definitions": "The barrier for holes is the channel's valence edge less the insulator's, and that for electrons is the insulator's conduction edge less the channel's. By our own rule, the glass's valence edge passes over one filled level for every 20 anions, which in oxides usually puts it 0.2 to 0.7 eV under the highest, and with nitrogen can put it further. Its conduction edge passes over up to as many empty levels that are spread over fewer than ten atoms.", "run_times": ["r²SCAN and HSE06 on the channel's crystal in our DFT code (8 atoms): 26 s on 16 vCPUs (Intel Xeon).", "melt, quench and vibrations of the glass with PET-MAD, 6 runs (116 atoms): 2,184 to 2,346 s each on 4 vCPUs (AMD EPYC).", "r²SCAN relaxation of the glass in our DFT code, 6 runs (116 atoms): 107 to 225 s each on 16 vCPUs (AMD EPYC, Intel Xeon).", "levels of the glass in our DFT code, once with HSE06 and twice with dielectric-dependent PBE0, 6 runs (116 atoms): 189 to 423 s each on 16 vCPUs (AMD EPYC).", "melt and quench of the insulator on the channel with PET-MAD, 10 runs (220 atoms): 942 to 1,181 s each on 16 vCPUs (AMD EPYC).", "r²SCAN relaxation of the stack in our DFT code, 10 runs (220 atoms): 77 to 316 s each on 16 vCPUs (AMD EPYC, Intel Xeon)."]}